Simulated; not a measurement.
{"formula": "Ce2Rh3Si5", "space_group": "Ibam", "property": "altermagnetism and spin splitting", "method": {"name": "r²SCAN", "program": "dft", "known_error": "Its classing of a given order agreed with a second analysis for all 137 antiferromagnets in our tests, so it is as sure as the calculated order and structure."}, "notes": ["The remaining notes are on the crystal's structure and ground state.", "r²SCAN leaves the 4f electron of trivalent Ce at the Fermi level, which can make an insulator a metal. A partly filled 4f shell has several states in r²SCAN, and a calculation can end in one that is up to 0.1 eV per atom above the lowest.", "r²SCAN can give a metal moments that are too large, or that the real one lacks, and can choose the wrong order."], "structure": {"cell": {"a": 9.911, "b": 11.698, "c": 5.835}, "sites": [["Ce", "8j", 0.2314, 0.3689, 0], ["Rh", "4a", 0, 0, 0.25], ["Rh", "8j", 0.1115, 0.6382, 0], ["Si", "4b", 0.5, 0, 0.25], ["Si", "8g", 0, 0.2257, 0.25], ["Si", "8j", 0.1513, 0.1076, 0]], "relaxed_in": "r²SCAN", "starting_structure": "a calculated one from the Materials Project"}, "values": {"is_altermagnet": false, "largest_spin_moment_within_a_sphere_μB": 0.7, "best_other_order_less_best_altermagnet_meV_per_magnetic_atom": -8.7}, "ground_state": {"method": "r²SCAN", "program": "dft", "energy_above_hull_meV_per_atom": 0, "magnetic_order": "antiferromagnetic"}, "notes_on_the_results": {"notes": ["In the calculated order, spins are opposed in all of the Ce–Ce pairs at 4.05 Å and in all at 4.23 Å. The real crystal's pattern can be another.", "It isn't an altermagnet, since a translation takes one spin's atoms to the other's, which makes the two spins' bands the same at every k-point. Of the orders that were searched, the best altermagnet lies 8.7 meV per Ce higher. That compares the best order of each sort on the structure and k-points of the search's rougher runs, and so leaves out what each gains by relaxing."]}}